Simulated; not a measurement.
{"formula": "ScSnF5", "space_group": "Immm", "property": "phonon spectrum", "method": {"name": "harmonic phonons by finite displacements in r²SCAN", "program": "Our DFT code for the forces and phonopy 4.13 for the interpolation, with our own scripts for the force constants and sums", "known_error": "In our tests of r²SCAN, 11 of 136 crystals with a measured structure had an imaginary mode, and in 7 crystals whose lowest mode was at 20i to 73i cm⁻¹, VASP's lay within 9 cm⁻¹ of it."}, "notes": ["The force constants are from frozen waves at 12 distinct wavevectors, on a superlattice that is at least 16 Å across.", "The LO–TO splitting is from Born charges and ε∞ found by perturbation theory in our DFT code with r²SCAN.", "The optical frequencies at Γ are without the shift of the longitudinal modes.", "The zone's boundary is listed only where a wave doubles the cell.", "The dispersion's lines are in the reciprocal axes of the conventional cell, and run from Γ up to the wave that doubles the primitive cell. A point with * is interpolated, which is least sure for the lowest branches, and can make a real mode imaginary. At ζ = 0 the longitudinal modes have their shift for that direction.", "A negative frequency is an imaginary one.", "Wavevectors q are in the reciprocal axes of the conventional cell.", "The values leave out spin–orbit coupling.", "The remaining notes are on the crystal's structure and ground state.", "The gap of a halide in r²SCAN is typically 25 to 35% too narrow, by our tests."], "caution": "Some of these results are doubtful; see the notes after them.", "values": {"has_imaginary_modes": true, "most_imaginary_frequency_cm-1": -151, "most_imaginary_at": "q = (1/2, 0, 0)", "highest_frequency_cm-1": 621, "optical_frequencies_at_gamma_cm-1": [-139, 28, 70, 75, 80, 108, 130, 146, 170, 197, 208, 237, 245, 381, 384, 406, 469, 518], "highest_longitudinal_frequency_at_gamma_cm-1": 621, "frequencies_at_zone_boundary_cm-1": {"q = (1/2, 0, 1/2)": [-151, -30, 27, 64, 83, 110, 111, 138, 143, 174, 192, 209, 224, 233, 258, 323, 384, 401, 405, 506, 579], "q = (0, 0, 1)": [-140, -63, -41, 27, 58, 61, 63, 88, 102, 126, 149, 165, 183, 196, 260, 283, 383, 425, 445, 469, 533], "q = (1/2, 1/2, 0)": [-139, 24, 48, 52, 61, 73, 87, 102, 104, 125, 194, 216, 217, 227, 276, 362, 390, 402, 406, 456, 580], "q = (0, 1/2, 1/2)": [-117, -30, 61, 75, 86, 98, 101, 127, 127, 128, 131, 146, 200, 206, 247, 279, 326, 436, 469, 493, 584]}, "dispersion_cm-1": {"(ζ, 0, 0)": {"ζ = 0": [-45, 0, 0, 0, 28, 75, 80, 92, 108, 130, 146, 197, 208, 237, 245, 283, 381, 384, 407, 518, 573], "ζ = 1/4*": [-28, 25, 34, 44, 60, 70, 100, 121, 132, 159, 179, 203, 208, 231, 233, 313, 369, 384, 405, 487, 592], "ζ = 1/2": [-151, 25, 46, 47, 54, 83, 97, 109, 152, 175, 193, 208, 211, 231, 246, 345, 402, 406, 407, 461, 581], "ζ = 3/4*": [-45, -44, 56, 59, 65, 69, 70, 98, 116, 149, 165, 181, 185, 241, 268, 292, 394, 398, 417, 467, 576], "ζ = 1": [-140, -63, -41, 27, 58, 61, 63, 88, 102, 126, 149, 165, 183, 196, 260, 283, 383, 425, 445, 469, 533]}, "(0, ζ, 0)": {"ζ = 0": [-139, 0, 0, 0, 28, 70, 79, 108, 130, 140, 146, 170, 197, 208, 237, 245, 384, 407, 469, 518, 541], "ζ = 1/4*": [-127, -15, 13, 21, 52, 70, 84, 111, 129, 132, 142, 165, 193, 200, 244, 248, 380, 409, 469, 511, 546], "ζ = 1/2": [-120, -45, 26, 58, 79, 80, 99, 105, 109, 128, 131, 141, 191, 206, 251, 266, 368, 415, 469, 499, 544], "ζ = 3/4*": [-140, -59, 37, 41, 51, 83, 84, 86, 102, 126, 146, 158, 185, 202, 260, 278, 368, 422, 469, 473, 533], "ζ = 5/6*": [-141, -61, 21, 31, 47, 74, 76, 87, 102, 126, 148, 163, 184, 199, 260, 281, 374, 424, 460, 469, 533], "ζ = 1": [-140, -63, -41, 27, 58, 61, 63, 88, 102, 126, 149, 165, 183, 196, 260, 283, 383, 425, 445, 469, 533]}, "(0, 0, ζ)": {"ζ = 0": [-139, 0, 0, 0, 28, 70, 75, 80, 130, 134, 170, 191, 197, 208, 245, 258, 381, 384, 469, 518, 621], "ζ = 1/4*": [-138, -13, 11, 20, 68, 73, 75, 88, 128, 138, 170, 186, 197, 202, 248, 258, 380, 381, 469, 510, 617], "ζ = 1/2": [-138, -32, 20, 32, 74, 80, 89, 100, 125, 144, 160, 169, 192, 197, 254, 278, 374, 382, 469, 491, 593], "ζ = 3/4*": [-140, -39, 26, 48, 56, 71, 86, 93, 103, 125, 152, 166, 184, 197, 258, 290, 383, 391, 468, 469, 555], "ζ = 1": [-140, -63, -41, 27, 58, 61, 63, 88, 102, 126, 149, 165, 183, 196, 260, 283, 383, 425, 445, 469, 533]}}, "density_of_states": {"bin_width_cm-1": 40, "percent_of_modes": [4, 12, 16, 8, 9, 8, 7, 1, 4, 5, 6, 2, 3, 2, 4, 0], "percent_imaginary": 8.2}, "mean_frequency_cm-1": null, "zero_point_energy_meV_per_atom": null, "vibrational_entropy_J_per_K_mol_atoms": null, "isochoric_heat_capacity_J_per_K_mol_atoms": null}, "structure": {"cell": {"a": 4.061, "b": 6.951, "c": 8.573}, "sites": [["Sc", "2a", 0, 0, 0], ["Sn", "2c", 0.5, 0.5, 0], ["F", "2b", 0, 0.5, 0.5], ["F", "4g", 0, 0.2931, 0], ["F", "4i", 0, 0, 0.232]], "relaxed_in": "r²SCAN", "starting_structure": "a calculated one from the Alexandria database"}, "ground_state": {"method": "r²SCAN", "program": "our DFT code", "energy_above_hull_meV_per_atom": 91, "magnetic_order": "none"}, "notes_on_the_results": {"notes": ["There are imaginary modes at 12 of the 12 wavevectors that were calculated. The lowest calculated mode is 151i cm⁻¹ at q = (1/2, 0, 0). It has 100% of its kinetic energy on F. F moves furthest. So the crystal would distort at 0 K, unless zero-point motion prevents it. Heat can make such a structure stable, which harmonic phonons can't show.", "The sums over the modes don't count as values, since they need every mode to be real. With every imaginary mode, which is 8.2% of all, taken as a real one of the same size, the sums over the zone give a mean frequency of 213 cm⁻¹, a zero-point energy of 39.6 meV per atom, and at 298 K an entropy of 33.7 and a heat capacity of 22.2 J/(K·mol of atoms)."]}, "run_times": {"this_property": ["Our DFT code, r²SCAN single point, 11 runs (7 atoms, 192 k-points): 8 to 25 s each on 4 vCPUs (Intel Xeon), summing to 3.8 min.", "Our DFT code, r²SCAN single point, 68 runs: from 5 s (14 atoms, 96 k-points) to 42 s (28 atoms, 48 k-points) on 16 vCPUs, summing to 21 min.", "Our DFT code, r²SCAN DFPT permittivity and Born charges with their ground state (7 atoms, 80 k-points, further k-points of its own for the field's response): 13 s on 4 vCPUs (Intel Xeon).", "phonopy, phonon spectrum and thermal properties from given force constants (7 atoms): 2 s on 4 vCPUs (AMD EPYC).", "phonopy, phonon density of states from given force constants (7 atoms): 2 s on 4 vCPUs (AMD EPYC).", "phonopy, phonon dispersion from given force constants (7 atoms): 1 s on 4 vCPUs (AMD EPYC).", "Together these used 5.9 vCPU-hours."]}}